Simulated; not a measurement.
{"formula": "Ta2Co3Rh3", "space_group": "Pmmm", "property": "magnetic ground state among collinear orders", "method": {"name": "r²SCAN", "program": "dft", "known_error": "On metals of V to Ni other than oxides and halides in our tests, it told rightly whether a magnet has a net moment or is an antiferromagnet in 82 of 96, made strong magnets' net moments 14% too large on average, and gave moments to 13 of 22 that have no magnetic order. Its competing phases and elements may have used any of our builds. Put on one zero, their energies agreed within 0.13 meV per atom in nine of ten, but about one magnetic run in fifty ended in another state."}, "notes": ["The moments are spins alone, and a site's is that within a sphere whose radius is about 0.4 of its atom's shortest bond.", "A label such as Co1 counts that element's sites, in the structure's order.", "The values with spin–orbit coupling rest on a further run, with no atom moved and the spins started along c. All the others leave it out.", "Moments that are too large can reverse the polarisation's sign, as they do in iron.", "r²SCAN puts the magnetic metals Cr, Fe and Co too low in energy beside many of their compounds, so one that has been made can seem unstable, most of all where that element is among its competing phases.", "In our tests r²SCAN made most magnetic metals' net moments too large, a few by over half. A weak moment can be several times too large, and even a large one may not be real."], "caution": "Some of these results are doubtful; see the notes after them.", "structure": {"cell": {"a": 3.708, "b": 3.769, "c": 7.68}, "sites": [["Ta", "2q", 0, 0, 0.2434], ["Co", "1b", 0.5, 0, 0], ["Co", "1e", 0, 0.5, 0], ["Co", "1g", 0, 0.5, 0.5], ["Rh", "1d", 0.5, 0, 0.5], ["Rh", "2t", 0.5, 0.5, 0.2421]], "relaxed_in": "r²SCAN", "starting_structure": "a calculated one from the Alexandria database"}, "values": {"magnetic_order": "ferromagnetic", "kind_of_order_is_decided_in_this_method": true, "net_moment_μB_per_formula_unit": 3.41, "magnetisation_T": 0.37, "site_moments_μB": {"Ta": -0.25, "Co1": 1.19, "Co2": 1.34, "Co3": 1.66, "Rh1": 0.23, "Rh2": 0.08}, "spin_polarisation_at_fermi_level_percent": -74, "with_spin_orbit": {"sizes_of_spin_moments_μB": {"Ta": 0.25, "Co": {"from": 1.21, "to": 1.66}, "Rh": {"from": 0.08, "to": 0.23}}, "net_spin_moment_μB_per_formula_unit": 3.49}, "without_it_on_the_same_k_points": {"sizes_of_spin_moments_μB": {"Ta": 0.25, "Co": {"from": 1.2, "to": 1.66}, "Rh": {"from": 0.08, "to": 0.23}}, "net_spin_moment_μB_per_formula_unit": 3.45}, "list_of_orders": [{"order": "parallel spins", "energy_meV_per_magnetic_atom": 0}, {"order": "spins opposed in none of the Co1–Co2 pairs at 2.64 Å and half of the Co2–Co3 pairs at 3.84 Å", "energy_meV_per_magnetic_atom": 4.5}, {"order": "spins opposed in none of the Co1–Co2 pairs at 2.64 Å and all of the Co2–Co3 pairs at 3.84 Å", "energy_meV_per_magnetic_atom": 30}, {"order": "spins opposed in all of the Co1–Co2 pairs at 2.64 Å and all of the Co2–Co3 pairs at 3.84 Å", "energy_meV_per_magnetic_atom": 47}]}, "ground_state": {"method": "r²SCAN", "program": "dft", "energy_above_hull_meV_per_atom": 20}, "notes_on_the_results": {"notes": ["By their coarse meshes of k-points, the list's energies can be several meV off.", "The polarisation is averaged over about 0.1 eV, and is negative since it favours the minority spin.", "The opposed moments on Ta are too small to count in the order's name, and over 0.5 μB they would make it ferrimagnetic.", "This is the lowest state found from 16 collinear starts. The list's distances and energies, per Co, are from rougher runs with fewer k-points, on the structure relaxed from parallel spins. With the two compared states relaxed and with the full k-points, the best other state lies 5.4 meV per Co higher. The list leaves out further states, from +38 up."]}}